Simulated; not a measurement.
{"formula": "CaMg2ZnF8", "space_group": "Cmmm", "property": "Seebeck coefficient against doping and temperature", "of": {"carriers": "holes"}, "method": {"name": "Boltzmann equation at a constant relaxation time, on HSE06's bands with spin–orbit coupling, as our own script fitted them to its levels and r²SCAN's", "program": "The DFT code and BoltzTraP2 26.3.1", "known_error": "In our only tests with gaps over 1 eV in r²SCAN, on three oxides and TiCoSb, whose gaps reach 2.2 eV, it fell short of all 14 measured coefficients, typically by a third."}, "notes": ["BoltzTraP2 interpolated the bands from 362 k-points that symmetry leaves distinct, and misses further points near the edges by about 1 meV.", "Each mass is that of one parabolic band with as many holes and the same conductivity or Seebeck coefficient.", "The values without an axis are for grains of all orientations side by side.", "While one sign of carrier conducts, the coefficient depends on how the relaxation time changes with energy, and not on its length. The second set of values has scattering in proportion to the density of states, which in doped crystals missed measurements by more, nearly always falling short, and sometimes had the wrong sign.", "Doping only moves the Fermi level in the static crystal's bands, which is crude at 10²¹ per cm³. Phonon drag and polarons are left out, and whether the crystal can be so doped or so heated isn't calculated.", "The remaining notes are on the crystal's structure and ground state.", "The gap of a halide in r²SCAN is typically 25 to 35% too narrow, by our tests."], "caution": "Some of these results are doubtful; see the notes after them.", "values": {"net_doping_per_cm3": [1e+18, 1e+19, 1e+20, 1e+21], "seebeck_coefficient_microvolt_per_K": {"300 K": [787, 589, 391, 192], "600 K": [832, 633, 434, 235], "900 K": [856, 658, 459, 260]}, "seebeck_coefficient_with_scattering_by_density_of_states_microvolt_per_K": {"300 K": [769, 571, 373, 181], "600 K": [827, 629, 430, 232], "900 K": [867, 668, 470, 273]}, "seebeck_coefficient_by_axis_microvolt_per_K": {"a": {"300 K": [827, 629, 431, 237], "600 K": [862, 664, 465, 263], "900 K": [867, 669, 470, 268]}, "b": {"300 K": [780, 582, 384, 183], "600 K": [824, 626, 427, 227], "900 K": [853, 655, 456, 257]}, "c": {"300 K": [828, 630, 432, 238], "600 K": [860, 662, 463, 261], "900 K": [864, 666, 467, 265]}}, "conductivity_over_relaxation_time_1e18_per_ohm_m_s": {"300 K": [0.011, 0.11, 1.1, 11], "600 K": [0.0086, 0.086, 0.86, 8.2], "900 K": [0.0068, 0.068, 0.67, 6.5]}, "conductivity_over_relaxation_time_by_axis_1e18_per_ohm_m_s": {"a": {"300 K": [0.0027, 0.027, 0.27, 2.8], "600 K": [0.0029, 0.029, 0.29, 2.9], "900 K": [0.0025, 0.025, 0.25, 2.5]}, "b": {"300 K": [0.028, 0.28, 2.8, 27], "600 K": [0.021, 0.21, 2.0, 19], "900 K": [0.016, 0.16, 1.6, 15]}, "c": {"300 K": [0.0021, 0.021, 0.21, 2.2], "600 K": [0.0023, 0.023, 0.23, 2.3], "900 K": [0.0019, 0.019, 0.19, 1.9]}}, "fermi_level_below_the_valence_band_top_eV": {"300 K": [-0.18, -0.12, -0.06, 0.01], "600 K": [-0.41, -0.29, -0.17, -0.04], "900 K": [-0.65, -0.47, -0.29, -0.11]}, "conductivity_mass_in_electron_masses": {"300 K": [2.6, 2.6, 2.6, 2.7], "600 K": [3.3, 3.3, 3.3, 3.4], "900 K": [4.2, 4.2, 4.2, 4.3]}, "seebeck_mass_in_electron_masses": {"300 K": [9.7, 9.7, 9.7, 8.9], "600 K": [6.8, 6.8, 6.8, 6.4], "900 K": [5.5, 5.5, 5.5, 5.3]}, "highest_power_factor_over_relaxation_time_1e10_W_per_m_K2_s": {"300 K": 39, "600 K": 45, "900 K": 44}, "doping_at_that_power_factor_per_cm3": {"300 K": 1e+21, "600 K": 1e+21, "900 K": 1e+21}, "seebeck_coefficient_at_that_power_factor_microvolt_per_K": {"300 K": 192, "600 K": 235, "900 K": 260}, "gap_of_these_bands_eV": 8.17}, "structure": {"cell": {"a": 6.734, "b": 6.839, "c": 6.356}, "sites": [["Ca", "2a", 0, 0, 0], ["Mg", "4l", 0, 0.5, 0.2587], ["Zn", "2d", 0, 0, 0.5], ["F", "4i", 0, 0.3228, 0], ["F", "4j", 0, 0.3052, 0.5], ["F", "8o", 0.2081, 0, 0.2709]], "relaxed_in": "r²SCAN", "starting_structure": "a calculated one from the Alexandria database"}, "ground_state": {"method": "r²SCAN", "program": "dft", "energy_above_hull_meV_per_atom": 46, "magnetic_order": "none"}, "notes_on_the_results": {"notes": ["The bands are r²SCAN's, corrected by a fit to HSE06's own levels at 58 k-points. Near the edges the fit misses a point that is left out of it by about 8 meV, on average.", "The bands have a gap of 8.17 eV, against a gap of 6.47 eV in r²SCAN with spin–orbit coupling.", "Within 0.3 eV of their top, the valence bands have maxima at the zone-boundary point k = (0.5, 0.5, 0) (2 valleys), at the zone-boundary point k = (0, 1, 0.5) (one valley, 0.03 eV lower), at a point near k = (0, 0.57, 0.5) (2 valleys, 0.05 eV lower) and at the zone-boundary point k = (0.5, 0.5, 0) (2 valleys, 0.17 eV lower). Here k is in the reciprocal axes of the conventional cell. Valleys with a barrier of under 15 meV between them count as one.", "The highest power factor is sought among the dopings of 10¹⁷ to 10²¹ per cm³ that give the coefficient the carriers' own sign, and leave the Fermi level within 0.5 eV of the gap. At 300, 600 and 900 K it is still rising at one of those limits."]}, "run_times": {"this_property": ["r²SCAN+SOC single point with band energies, 7 runs (12 atoms, 72 k-points): from 10 s (bands at 27 k-points) to 28 s (bands at 125 k-points) on 16 vCPUs, summing to 2.1 min.", "Gaussian-process model of a hybrid's correction to the bands, 4 runs: 1 to 3 s each on 4 vCPUs (AMD EPYC), summing to 8 s.", "HSE06+SOC single point with band energies, 3 runs (12 atoms, 32 k-points, light settings): from 32 s (bands at 14 k-points) to 62 s (bands at 18 k-points) on 16 vCPUs, summing to 2.5 min.", "BoltzTraP2, band interpolation and Boltzmann transport (12 atoms, 11 bands, 362 irreducible k-points): 6 s on 4 vCPUs (AMD EPYC).", "BoltzTraP2, band interpolation and search for valleys (12 atoms, 11 bands, 362 irreducible k-points): 3 s on 4 vCPUs (AMD EPYC).", "Together these used 75 vCPU-minutes."]}}